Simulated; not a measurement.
{"material": "amorphous Si₀.₈La₀.₂O₁.₁₆N₀.₅ on GaN", "family": "amorphous insulators on GaN and silicon carbide", "design": {"channel": "GaN", "host": "Si", "guest": "La", "share": 0.2, "nitrogen": 0.3}, "what": "one periodic stack of amorphous Si₀.₈La₀.₂O₁.₁₆N₀.₅ and GaN(0001), with two interfaces", "formula": "Ga120La9H18N145O57Si36", "method": "Quenched from the melt with the learned potential PET-MAD, and partly relaxed in r²SCAN with the channel's inner planes held. The barriers use this stack's line-up, HSE06 edges for the channel, and dielectric-dependent PBE0 edges for the vibrating glass. The channel is two mirrored halves, whose backs are capped with hydrogen and face each other across a gap.", "check_against_measurements": {"summary": "Barriers for holes were compared with 18 photoemission values from three groups, mostly of simple oxides on GaN. A change of insulator within one group's values was 0.63 eV off, against 1.03 eV for predicting no change, but among the metal oxides alone it was hardly better than predicting no change. Barriers for electrons failed the same check (1.6 eV off, no better than no change), and oxynitrides, the interface's own dipole and the other properties are unchecked.", "properties": {"barrier for holes": {"bar": "missed, with an error in a change of 0.63 eV, where 0.5 was allowed and predicting no change gives 1.03", "least_change_taken_as_resolved": "0.65 eV"}}, "failed": {"barrier for electrons": "an error in a change of 1.63 eV, against a bar of 0.50 and 1.60 for predicting no change"}}, "known_limit": "Against 12 measured cases on GaN and SiC, ten of this method's conduction edges were within about 0.8 eV, as often high as low. MgO's was about 3 eV too low, and that of an oxide of Al and Ti 1.5 eV too high. So a change in the barrier for electrons between insulators was no better than predicting none.", "caveats": ["By our own rule, a cell is partly crystallised if its cations' strongest Bragg peak is over half a perfect crystal's. Glassy ones have 0.15 to 0.4 of it, and some lie between.", "The hybrid's gaps of these glasses can miss those of real films by about 2 eV either way. Silica's is 9.9 eV against a measured 8.9 (Afanas'ev and Stesmans, 2000), and MgO's barriers on GaN are 2.3 eV for holes and 0.1 for electrons, against a measured 1.2 and 2.8 (Supardan and colleagues, 2019)."], "against_photoemission": "This very pair wasn't compared. In the check's SiO₂ on GaN, the barrier for holes is within 0.1 eV of the median of 2 series of measurements (whose values span 1.2 eV). Nitrogen moves the valence edge, and this design may miss by another amount.", "quench_ps": 13.8, "partly_crystallised": false, "strongest_bragg_peak_of_the_cations": 0.21, "barriers_ev": {"electrons": 2.592, "holes": 0.332}, "r2scan_gap_at_one_k_point_ev": 1.349, "largest_force_left_ev_angstrom": 0.074, "structure_from_learned_potential": {"lattice_angstrom": [[9.567, 5.524, 0.0], [-9.567, 5.524, 0.0], [0.0, 0.0, 46.463]], "sites_fractional": [["Ga", 0.0127, 0.5062, 0.604], ["Ga", 0.172, 0.8354, 0.5987], ["Ga", 0.9851, 0.9818, 0.6018], ["Ga", 0.1725, 0.3269, 0.6063], ["Ga", 0.3367, 0.6656, 0.6055], ["Ga", 0.3355, 0.1628, 0.6029], ["Ga", 0.5033, 0.4951, 0.6043], ["Ga", 0.6649, 0.832, 0.6004], ["Ga", 0.4988, 0.9974, 0.6044], ["Ga", 0.669, 0.3303, 0.6014], ["Ga", 0.8445, 0.6599, 0.6066], ["Ga", 0.8352, 0.1665, 0.6041], ["N", 0.1755, 0.6695, 0.5887], ["N", 0.3374, 0.0014, 0.5884], ["N", 0.1601, 0.1558, 0.5916], ["N", 0.3344, 0.4963, 0.5916], ["N", 0.4984, 0.8309, 0.5891], ["N", 0.5005, 0.3294, 0.5888], ["N", 0.6737, 0.6635, 0.5925], ["N", 0.8313, 0.9998, 0.5886], ["N", 0.6669, 0.1606, 0.5901], ["N", 0.8403, 0.4955, 0.5889], ["N", 0.0, 0.8257, 0.5886], ["N", 0.0085, 0.3346, 0.5923], ["Ga", 0.1679, 0.6662, 0.5472], ["Ga", 0.3349, 0.0011, 0.5469], ["Ga", 0.1658, 0.1657, 0.5485], ["Ga", 0.3332, 0.4997, 0.5488], ["Ga", 0.4987, 0.833, 0.5476], ["Ga", 0.5001, 0.3329, 0.5474], ["Ga", 0.6681, 0.6653, 0.5487], ["Ga", 0.8331, 0.0007, 0.5471], ["Ga", 0.6665, 0.1653, 0.548], ["Ga", 0.8347, 0.5001, 0.5477], ["Ga", 0.9989, 0.8316, 0.5471], ["Ga", 0.0016, 0.334, 0.5489], ["N", 0.0, 0.5, 0.5342], ["N", 0.1667, 0.8333, 0.5342], ["N", 0.0, 0.0, 0.5342], ["N", 0.1667, 0.3333, 0.5342], ["N", 0.3333, 0.6667, 0.5342], ["N", 0.3333, 0.1667, 0.5342], ["N", 0.5, 0.5, 0.5342], ["N", 0.6667, 0.8333, 0.5342], ["N", 0.5, 0.0, 0.5342], ["N", 0.6667, 0.3333, 0.5342], ["N", 0.8333, 0.6667, 0.5342], ["N", 0.8333, 0.1667, 0.5342], ["Ga", 0.0, 0.5, 0.4921], ["Ga", 0.1667, 0.8333, 0.4921], ["Ga", 0.0, 0.0, 0.4921], ["Ga", 0.1667, 0.3333, 0.4921], ["Ga", 0.3333, 0.6667, 0.4921], ["Ga", 0.3333, 0.1667, 0.4921], ["Ga", 0.5, 0.5, 0.4921], ["Ga", 0.6667, 0.8333, 0.4921], ["Ga", 0.5, 0.0, 0.4921], ["Ga", 0.6667, 0.3333, 0.4921], ["Ga", 0.8333, 0.6667, 0.4921], ["Ga", 0.8333, 0.1667, 0.4921], ["N", 0.1667, 0.6667, 0.4783], ["N", 0.3333, 1.0, 0.4783], ["N", 0.1667, 0.1667, 0.4783], ["N", 0.3333, 0.5, 0.4783], ["N", 0.5, 0.8333, 0.4783], ["N", 0.5, 0.3333, 0.4783], ["N", 0.6667, 0.6667, 0.4783], ["N", 0.8333, 1.0, 0.4783], ["N", 0.6667, 0.1667, 0.4783], ["N", 0.8333, 0.5, 0.4783], ["N", 0.0, 0.8333, 0.4783], ["N", 1.0, 0.3333, 0.4783], ["Ga", 0.1667, 0.6667, 0.4362], ["Ga", 0.3333, 1.0, 0.4362], ["Ga", 0.1667, 0.1667, 0.4362], ["Ga", 0.3333, 0.5, 0.4362], ["Ga", 0.5, 0.8333, 0.4362], ["Ga", 0.5, 0.3333, 0.4362], ["Ga", 0.6667, 0.6667, 0.4362], ["Ga", 0.8333, 1.0, 0.4362], ["Ga", 0.6667, 0.1667, 0.4362], ["Ga", 0.8333, 0.5, 0.4362], ["Ga", 0.0, 0.8333, 0.4362], ["Ga", 1.0, 0.3333, 0.4362], ["N", 0.0, 0.5, 0.4224], ["N", 0.1667, 0.8333, 0.4224], ["N", 0.0, 0.0, 0.4224], ["N", 0.1667, 0.3333, 0.4224], ["N", 0.3333, 0.6667, 0.4224], ["N", 0.3333, 0.1667, 0.4224], ["N", 0.5, 0.5, 0.4224], ["N", 0.6667, 0.8333, 0.4224], ["N", 0.5, 0.0, 0.4224], ["N", 0.6667, 0.3333, 0.4224], ["N", 0.8333, 0.6667, 0.4224], ["N", 0.8333, 0.1667, 0.4224], ["Ga", 0.0, 0.5, 0.3803], ["Ga", 0.1667, 0.8333, 0.3803], ["Ga", 0.0, 0.0, 0.3803], ["Ga", 0.1667, 0.3333, 0.3803], ["Ga", 0.3333, 0.6667, 0.3803], ["Ga", 0.3333, 0.1667, 0.3803], ["Ga", 0.5, 0.5, 0.3803], ["Ga", 0.6667, 0.8333, 0.3803], ["Ga", 0.5, 0.0, 0.3803], ["Ga", 0.6667, 0.3333, 0.3803], ["Ga", 0.8333, 0.6667, 0.3803], ["Ga", 0.8333, 0.1667, 0.3803], ["N", 0.1667, 0.6667, 0.3665], ["N", 0.3333, 1.0, 0.3665], ["N", 0.1667, 0.1667, 0.3665], ["N", 0.3333, 0.5, 0.3665], ["N", 0.5, 0.8333, 0.3665], ["N", 0.5, 0.3333, 0.3665], ["N", 0.6667, 0.6667, 0.3665], ["N", 0.8333, 1.0, 0.3665], ["N", 0.6667, 0.1667, 0.3665], ["N", 0.8333, 0.5, 0.3665], ["N", 0.0, 0.8333, 0.3665], ["N", 1.0, 0.3333, 0.3665], ["H", 0.3333, 1.0, 0.3446], ["H", 0.1667, 0.1667, 0.3446], ["H", 0.3333, 0.5, 0.3446], ["H", 0.5, 0.8333, 0.3446], ["H", 0.6667, 0.6667, 0.3446], ["H", 0.6667, 0.1667, 0.3446], ["H", 0.8333, 0.5, 0.3446], ["H", 0.0, 0.8333, 0.3446], ["H", 1.0, 0.3333, 0.3446], ["Ga", 0.0015, 0.5018, 0.0025], ["Ga", 0.1724, 0.8336, 0.0007], ["Ga", 0.002, 0.0027, 0.0001], ["Ga", 0.1675, 0.3388, 0.9986], ["Ga", 0.3426, 0.6704, 0.9994], ["Ga", 0.3326, 0.1691, 0.0007], ["Ga", 0.5014, 0.501, 0.0001], ["Ga", 0.6724, 0.8455, 0.0002], ["Ga", 0.5017, 0.0028, 0.0027], ["Ga", 0.6654, 0.3332, 0.9997], ["Ga", 0.8285, 0.6629, 0.9986], ["Ga", 0.8373, 0.1737, 0.0019], ["N", 0.1726, 0.6686, 0.0132], ["N", 0.3314, 0.0012, 0.014], ["N", 0.167, 0.1706, 0.0132], ["N", 0.3365, 0.5033, 0.0134], ["N", 0.5032, 0.8364, 0.0148], ["N", 0.5011, 0.335, 0.0146], ["N", 0.6669, 0.6726, 0.0128], ["N", 0.8401, 0.0081, 0.0151], ["N", 0.6675, 0.1691, 0.0143], ["N", 0.8326, 0.4992, 0.0136], ["N", 0.0019, 0.8303, 0.0117], ["N", 0.0034, 0.3383, 0.0156], ["Ga", 0.1681, 0.6669, 0.0561], ["Ga", 0.3329, 0.0004, 0.0564], ["Ga", 0.1665, 0.1677, 0.0555], ["Ga", 0.3336, 0.5002, 0.0556], ["Ga", 0.5006, 0.8331, 0.0564], ["Ga", 0.5004, 0.3338, 0.0561], ["Ga", 0.6664, 0.6674, 0.0554], ["Ga", 0.8343, 0.0011, 0.0565], ["Ga", 0.6673, 0.1676, 0.0563], ["Ga", 0.8326, 0.4995, 0.0559], ["Ga", 0.9998, 0.8326, 0.0553], ["Ga", 0.0009, 0.3336, 0.0567], ["N", 0.0, 0.5, 0.0697], ["N", 0.1667, 0.8333, 0.0697], ["N", 0.0, 0.0, 0.0697], ["N", 0.1667, 0.3333, 0.0697], ["N", 0.3333, 0.6667, 0.0697], ["N", 0.3333, 0.1667, 0.0697], ["N", 0.5, 0.5, 0.0697], ["N", 0.6667, 0.8333, 0.0697], ["N", 0.5, 0.0, 0.0697], ["N", 0.6667, 0.3333, 0.0697], ["N", 0.8333, 0.6667, 0.0697], ["N", 0.8333, 0.1667, 0.0697], ["Ga", 0.0, 0.5, 0.1118], ["Ga", 0.1667, 0.8333, 0.1118], ["Ga", 0.0, 0.0, 0.1118], ["Ga", 0.1667, 0.3333, 0.1118], ["Ga", 0.3333, 0.6667, 0.1118], ["Ga", 0.3333, 0.1667, 0.1118], ["Ga", 0.5, 0.5, 0.1118], ["Ga", 0.6667, 0.8333, 0.1118], ["Ga", 0.5, 0.0, 0.1118], ["Ga", 0.6667, 0.3333, 0.1118], ["Ga", 0.8333, 0.6667, 0.1118], ["Ga", 0.8333, 0.1667, 0.1118], ["N", 0.1667, 0.6667, 0.1256], ["N", 0.3333, 1.0, 0.1256], ["N", 0.1667, 0.1667, 0.1256], ["N", 0.3333, 0.5, 0.1256], ["N", 0.5, 0.8333, 0.1256], ["N", 0.5, 0.3333, 0.1256], ["N", 0.6667, 0.6667, 0.1256], ["N", 0.8333, 1.0, 0.1256], ["N", 0.6667, 0.1667, 0.1256], ["N", 0.8333, 0.5, 0.1256], ["N", 0.0, 0.8333, 0.1256], ["N", 1.0, 0.3333, 0.1256], ["Ga", 0.1667, 0.6667, 0.1677], ["Ga", 0.3333, 1.0, 0.1677], ["Ga", 0.1667, 0.1667, 0.1677], ["Ga", 0.3333, 0.5, 0.1677], ["Ga", 0.5, 0.8333, 0.1677], ["Ga", 0.5, 0.3333, 0.1677], ["Ga", 0.6667, 0.6667, 0.1677], ["Ga", 0.8333, 1.0, 0.1677], ["Ga", 0.6667, 0.1667, 0.1677], ["Ga", 0.8333, 0.5, 0.1677], ["Ga", 0.0, 0.8333, 0.1677], ["Ga", 1.0, 0.3333, 0.1677], ["N", 0.0, 0.5, 0.1815], ["N", 0.1667, 0.8333, 0.1815], ["N", 0.0, 0.0, 0.1815], ["N", 0.1667, 0.3333, 0.1815], ["N", 0.3333, 0.6667, 0.1815], ["N", 0.3333, 0.1667, 0.1815], ["N", 0.5, 0.5, 0.1815], ["N", 0.6667, 0.8333, 0.1815], ["N", 0.5, 0.0, 0.1815], ["N", 0.6667, 0.3333, 0.1815], ["N", 0.8333, 0.6667, 0.1815], ["N", 0.8333, 0.1667, 0.1815], ["Ga", 0.0, 0.5, 0.2236], ["Ga", 0.1667, 0.8333, 0.2236], ["Ga", 0.0, 0.0, 0.2236], ["Ga", 0.1667, 0.3333, 0.2236], ["Ga", 0.3333, 0.6667, 0.2236], ["Ga", 0.3333, 0.1667, 0.2236], ["Ga", 0.5, 0.5, 0.2236], ["Ga", 0.6667, 0.8333, 0.2236], ["Ga", 0.5, 0.0, 0.2236], ["Ga", 0.6667, 0.3333, 0.2236], ["Ga", 0.8333, 0.6667, 0.2236], ["Ga", 0.8333, 0.1667, 0.2236], ["N", 0.1667, 0.6667, 0.2374], ["N", 0.3333, 1.0, 0.2374], ["N", 0.1667, 0.1667, 0.2374], ["N", 0.3333, 0.5, 0.2374], ["N", 0.5, 0.8333, 0.2374], ["N", 0.5, 0.3333, 0.2374], ["N", 0.6667, 0.6667, 0.2374], ["N", 0.8333, 1.0, 0.2374], ["N", 0.6667, 0.1667, 0.2374], ["N", 0.8333, 0.5, 0.2374], ["N", 0.0, 0.8333, 0.2374], ["N", 1.0, 0.3333, 0.2374], ["H", 0.3333, 1.0, 0.2593], ["H", 0.1667, 0.1667, 0.2593], ["H", 0.3333, 0.5, 0.2593], ["H", 0.5, 0.8333, 0.2593], ["H", 0.6667, 0.6667, 0.2593], ["H", 0.6667, 0.1667, 0.2593], ["H", 0.8333, 0.5, 0.2593], ["H", 0.0, 0.8333, 0.2593], ["H", 1.0, 0.3333, 0.2593], ["Si", 0.0665, 0.687, 0.6543], ["O", 0.3603, 0.3172, 0.6927], ["Si", 0.0961, 0.6598, 0.9385], ["O", 0.2038, 0.0709, 0.781], ["Si", 0.6207, 0.994, 0.7087], ["O", 0.8922, 0.1917, 0.7763], ["N", 0.7586, 0.9898, 0.8212], ["O", 0.3659, 0.2932, 0.8127], ["N", 0.4468, 0.9094, 0.912], ["O", 0.7201, 0.3477, 0.8942], ["O", 0.3418, 0.1774, 0.9608], ["O", 0.9061, 0.8927, 0.6382], ["La", 0.9684, 0.5284, 0.8831], ["O", 0.8859, 0.5565, 0.8287], ["O", 0.7448, 0.016, 0.7318], ["Si", 0.9371, 0.9443, 0.8653], ["Si", 0.4098, 0.4283, 0.7215], ["La", 0.6739, 0.1554, 0.9252], ["N", 0.332, 0.5264, 0.7226], ["Si", 0.8409, 0.941, 0.9437], ["N", 0.4548, 0.963, 0.6448], ["O", 0.64, 0.6978, 0.8123], ["O", 0.4234, 0.7985, 0.8546], ["O", 0.5466, 0.3671, 0.8567], ["O", 0.998, 0.0201, 0.7292], ["La", 0.31, 0.4812, 0.9245], ["O", 0.6943, 0.6859, 0.6715], ["Si", 0.942, 0.8533, 0.7397], ["O", 0.4983, 0.8197, 0.7629], ["O", 0.9831, 0.9802, 0.961], ["O", 0.0909, 0.7879, 0.7982], ["N", 0.9428, 0.1125, 0.8673], ["Si", 0.1804, 0.9141, 0.7751], ["Si", 0.8563, 0.2203, 0.6742], ["O", 0.6194, 0.3086, 0.9603], ["O", 0.0714, 0.4833, 0.8394], ["Si", 0.483, 0.0973, 0.7915], ["N", 0.0996, 0.8549, 0.7419], ["O", 0.851, 0.2434, 0.964], ["N", 0.4674, 0.3103, 0.913], ["Si", 0.7995, 0.4546, 0.6602], ["N", 0.5842, 0.5222, 0.7253], ["O", 0.6476, 0.8579, 0.6407], ["N", 0.2579, 0.9759, 0.6909], ["Si", 0.996, 0.1928, 0.9011], ["N", 0.8169, 0.2432, 0.8304], ["N", 0.3496, 0.9394, 0.7778], ["Si", 0.889, 0.0635, 0.7143], ["N", 0.3248, 0.3411, 0.7548], ["O", 0.1781, 0.6154, 0.9159], ["N", 0.846, 0.9658, 0.685], ["Si", 0.5095, 0.861, 0.8839], ["N", 0.1478, 0.3677, 0.9598], ["La", 0.601, 0.6927, 0.7651], ["O", 0.7761, 0.6074, 0.9616], ["O", 0.2168, 0.8062, 0.9558], ["Si", 0.1851, 0.8348, 0.7123], ["O", 0.8624, 0.1623, 0.6428], ["Si", 0.6845, 0.7294, 0.8944], ["Si", 0.4163, 0.2338, 0.8406], ["Si", 0.3342, 0.2342, 0.78], ["O", 0.0139, 0.5149, 0.9604], ["O", 0.6569, 0.0234, 0.8755], ["O", 0.2829, 0.7833, 0.7288], ["O", 0.8444, 0.8196, 0.7667], ["Si", 0.7927, 0.094, 0.8522], ["O", 0.5332, 0.7277, 0.897], ["Si", 0.4829, 0.3189, 0.9489], ["O", 0.7093, 0.9193, 0.9633], ["O", 0.9514, 0.4452, 0.788], ["N", 0.8991, 0.6176, 0.6435], ["N", 0.3328, 0.1485, 0.6447], ["Si", 0.3631, 0.3136, 0.6568], ["O", 0.2979, 0.1359, 0.8622], ["Si", 0.7585, 0.8291, 0.8284], ["O", 0.4717, 0.4553, 0.9606], ["Si", 0.4141, 0.8848, 0.7495], ["O", 0.6306, 0.1061, 0.7856], ["O", 0.6987, 0.1438, 0.6896], ["O", 0.8714, 0.0703, 0.9222], ["Si", 0.9404, 0.3438, 0.7617], ["O", 0.8387, 0.3474, 0.7382], ["O", 0.2114, 0.3076, 0.6474], ["La", 0.267, 0.6928, 0.8207], ["O", 0.4873, 0.9929, 0.9634], ["La", 0.6297, 0.2955, 0.7242], ["O", 0.3786, 0.6837, 0.6448], ["O", 0.9001, 0.386, 0.6706], ["La", 0.0864, 0.0675, 0.6748], ["N", 0.5308, 0.8457, 0.6921], ["O", 0.517, 0.0261, 0.7298], ["O", 0.0347, 0.9411, 0.8892], ["Si", 0.9252, 0.4255, 0.8223], ["O", 0.171, 0.8485, 0.6408], ["N", 0.9739, 0.6765, 0.9215], ["Si", 0.3918, 0.8488, 0.9454], ["O", 0.0949, 0.402, 0.7482], ["O", 0.3056, 0.5541, 0.7846], ["La", 0.1548, 0.4851, 0.6907], ["Si", 0.4931, 0.8358, 0.6579], ["O", 0.1079, 0.7475, 0.8519], ["O", 0.6838, 0.3352, 0.6401], ["Si", 0.3287, 0.9967, 0.6578], ["Si", 0.9992, 0.3556, 0.9479], ["O", 0.8557, 0.7395, 0.7144], ["Si", 0.2605, 0.461, 0.7562], ["N", 0.7899, 0.7984, 0.9236], ["N", 0.9686, 0.3287, 0.9113], ["N", 0.755, 0.8332, 0.8656], ["Si", 0.8173, 0.6607, 0.9288], ["N", 0.9331, 0.8573, 0.8316], ["O", 0.3843, 0.7075, 0.9593], ["N", 0.695, 0.5767, 0.8987], ["O", 0.4736, 0.2173, 0.7709], ["N", 0.9811, 0.2262, 0.6979], ["Si", 0.7144, 0.6067, 0.6999], ["Si", 0.7728, 0.1256, 0.801], ["Si", 0.9969, 0.7421, 0.8288], ["O", 0.4882, 0.4479, 0.6426], ["O", 0.0972, 0.6952, 0.6896], ["O", 0.1082, 0.5736, 0.6417], ["N", 0.7355, 0.4731, 0.6907], ["Si", 0.77, 0.847, 0.6607], ["La", 0.244, 0.0739, 0.9082], ["O", 0.1578, 0.2383, 0.9064], ["Si", 0.6044, 0.399, 0.8903], ["O", 0.4685, 0.1332, 0.8241]]}, "structure_after_r2scan": {"lattice_angstrom": [[9.567, 5.524, 0.0], [-9.567, 5.524, 0.0], [0.0, 0.0, 46.463]], "sites_fractional": [["Ga", 0.0099, 0.5054, 0.6043], ["Ga", 0.1691, 0.8348, 0.5992], ["Ga", 0.9819, 0.9812, 0.6023], ["Ga", 0.1692, 0.3269, 0.6063], ["Ga", 0.3346, 0.6654, 0.6055], ["Ga", 0.3325, 0.1626, 0.6034], ["Ga", 0.5003, 0.4944, 0.6045], ["Ga", 0.6621, 0.8326, 0.601], ["Ga", 0.4953, 0.9971, 0.6047], ["Ga", 0.6671, 0.3305, 0.6015], ["Ga", 0.841, 0.6597, 0.6069], ["Ga", 0.8325, 0.1667, 0.6044], ["N", 0.1731, 0.6692, 0.5889], ["N", 0.3342, 0.0011, 0.5885], ["N", 0.1575, 0.1555, 0.5916], ["N", 0.3323, 0.4963, 0.5915], ["N", 0.4961, 0.8312, 0.5891], ["N", 0.498, 0.329, 0.5889], ["N", 0.6707, 0.6638, 0.5926], ["N", 0.8288, 0.9999, 0.5888], ["N", 0.6644, 0.1603, 0.5902], ["N", 0.8386, 0.496, 0.589], ["N", 0.9973, 0.8255, 0.5888], ["N", 0.0058, 0.3345, 0.5921], ["Ga", 0.1679, 0.6663, 0.5474], ["Ga", 0.3346, 0.0011, 0.5471], ["Ga", 0.1654, 0.1655, 0.5487], ["Ga", 0.333, 0.4997, 0.5489], ["Ga", 0.4985, 0.8332, 0.5478], ["Ga", 0.4998, 0.3329, 0.5476], ["Ga", 0.6678, 0.6654, 0.549], ["Ga", 0.8329, 0.0008, 0.5473], ["Ga", 0.6662, 0.1652, 0.5482], ["Ga", 0.8346, 0.5001, 0.5479], ["Ga", 0.9987, 0.8316, 0.5473], ["Ga", 0.0013, 0.334, 0.549], ["N", 0.0, 0.5, 0.5342], ["N", 0.1667, 0.8333, 0.5342], ["N", 0.0, 0.0, 0.5342], ["N", 0.1667, 0.3333, 0.5342], ["N", 0.3333, 0.6667, 0.5342], ["N", 0.3333, 0.1667, 0.5342], ["N", 0.5, 0.5, 0.5342], ["N", 0.6667, 0.8333, 0.5342], ["N", 0.5, 0.0, 0.5342], ["N", 0.6667, 0.3333, 0.5342], ["N", 0.8333, 0.6667, 0.5342], ["N", 0.8333, 0.1667, 0.5342], ["Ga", 0.0, 0.5, 0.4921], ["Ga", 0.1667, 0.8333, 0.4921], ["Ga", 0.0, 0.0, 0.4921], ["Ga", 0.1667, 0.3333, 0.4921], ["Ga", 0.3333, 0.6667, 0.4921], ["Ga", 0.3333, 0.1667, 0.4921], ["Ga", 0.5, 0.5, 0.4921], ["Ga", 0.6667, 0.8333, 0.4921], ["Ga", 0.5, 0.0, 0.4921], ["Ga", 0.6667, 0.3333, 0.4921], ["Ga", 0.8333, 0.6667, 0.4921], ["Ga", 0.8333, 0.1667, 0.4921], ["N", 0.1667, 0.6667, 0.4783], ["N", 0.3333, 1.0, 0.4783], ["N", 0.1667, 0.1667, 0.4783], ["N", 0.3333, 0.5, 0.4783], ["N", 0.5, 0.8333, 0.4783], ["N", 0.5, 0.3333, 0.4783], ["N", 0.6667, 0.6667, 0.4783], ["N", 0.8333, 1.0, 0.4783], ["N", 0.6667, 0.1667, 0.4783], ["N", 0.8333, 0.5, 0.4783], ["N", 0.0, 0.8333, 0.4783], ["N", 1.0, 0.3333, 0.4783], ["Ga", 0.1667, 0.6667, 0.4362], ["Ga", 0.3333, 1.0, 0.4362], ["Ga", 0.1667, 0.1667, 0.4362], ["Ga", 0.3333, 0.5, 0.4362], ["Ga", 0.5, 0.8333, 0.4362], ["Ga", 0.5, 0.3333, 0.4362], ["Ga", 0.6667, 0.6667, 0.4362], ["Ga", 0.8333, 1.0, 0.4362], ["Ga", 0.6667, 0.1667, 0.4362], ["Ga", 0.8333, 0.5, 0.4362], ["Ga", 0.0, 0.8333, 0.4362], ["Ga", 1.0, 0.3333, 0.4362], ["N", 0.0, 0.5, 0.4224], ["N", 0.1667, 0.8333, 0.4224], ["N", 0.0, 0.0, 0.4224], ["N", 0.1667, 0.3333, 0.4224], ["N", 0.3333, 0.6667, 0.4224], ["N", 0.3333, 0.1667, 0.4224], ["N", 0.5, 0.5, 0.4224], ["N", 0.6667, 0.8333, 0.4224], ["N", 0.5, 0.0, 0.4224], ["N", 0.6667, 0.3333, 0.4224], ["N", 0.8333, 0.6667, 0.4224], ["N", 0.8333, 0.1667, 0.4224], ["Ga", 0.0, 0.5, 0.3803], ["Ga", 0.1667, 0.8333, 0.3803], ["Ga", 0.0, 0.0, 0.3803], ["Ga", 0.1667, 0.3333, 0.3803], ["Ga", 0.3333, 0.6667, 0.3803], ["Ga", 0.3333, 0.1667, 0.3803], ["Ga", 0.5, 0.5, 0.3803], ["Ga", 0.6667, 0.8333, 0.3803], ["Ga", 0.5, 0.0, 0.3803], ["Ga", 0.6667, 0.3333, 0.3803], ["Ga", 0.8333, 0.6667, 0.3803], ["Ga", 0.8333, 0.1667, 0.3803], ["N", 0.1667, 0.6667, 0.3665], ["N", 0.3333, 1.0, 0.3665], ["N", 0.1667, 0.1667, 0.3665], ["N", 0.3333, 0.5, 0.3665], ["N", 0.5, 0.8333, 0.3665], ["N", 0.5, 0.3333, 0.3665], ["N", 0.6667, 0.6667, 0.3665], ["N", 0.8333, 1.0, 0.3665], ["N", 0.6667, 0.1667, 0.3665], ["N", 0.8333, 0.5, 0.3665], ["N", 0.0, 0.8333, 0.3665], ["N", 1.0, 0.3333, 0.3665], ["H", 0.3333, 1.0, 0.3446], ["H", 0.1667, 0.1667, 0.3446], ["H", 0.3333, 0.5, 0.3446], ["H", 0.5, 0.8333, 0.3446], ["H", 0.6667, 0.6667, 0.3446], ["H", 0.6667, 0.1667, 0.3446], ["H", 0.8333, 0.5, 0.3446], ["H", 0.0, 0.8333, 0.3446], ["H", 1.0, 0.3333, 0.3446], ["Ga", 0.0005, 0.5025, 0.0024], ["Ga", 0.1717, 0.8345, 0.0003], ["Ga", 0.0005, 0.0031, 0.0], ["Ga", 0.1655, 0.3398, 0.9983], ["Ga", 0.3414, 0.6716, 0.9993], ["Ga", 0.3313, 0.1691, 0.0006], ["Ga", 0.5004, 0.5013, 0.9996], ["Ga", 0.6713, 0.8466, 0.0002], ["Ga", 0.5009, 0.0035, 0.0026], ["Ga", 0.6645, 0.334, 0.9996], ["Ga", 0.8274, 0.6641, 0.9987], ["Ga", 0.8358, 0.1741, 0.0015], ["N", 0.1717, 0.6695, 0.0134], ["N", 0.3306, 0.0017, 0.0142], ["N", 0.1659, 0.1712, 0.0132], ["N", 0.3359, 0.5043, 0.0133], ["N", 0.5023, 0.8372, 0.0149], ["N", 0.5, 0.3356, 0.0146], ["N", 0.6656, 0.6733, 0.0128], ["N", 0.8394, 0.0092, 0.0152], ["N", 0.6665, 0.1698, 0.0144], ["N", 0.8317, 0.5002, 0.0137], ["N", 0.0011, 0.8311, 0.0119], ["N", 0.0018, 0.3389, 0.0156], ["Ga", 0.1681, 0.6671, 0.0559], ["Ga", 0.3327, 0.0004, 0.0562], ["Ga", 0.1663, 0.1679, 0.0553], ["Ga", 0.3336, 0.5003, 0.0552], ["Ga", 0.5005, 0.8332, 0.0562], ["Ga", 0.5002, 0.3339, 0.056], ["Ga", 0.666, 0.6675, 0.0552], ["Ga", 0.8342, 0.0014, 0.0563], ["Ga", 0.6672, 0.1676, 0.0561], ["Ga", 0.8325, 0.4996, 0.0557], ["Ga", 0.9998, 0.8326, 0.0551], ["Ga", 0.0007, 0.3336, 0.0565], ["N", 0.0, 0.5, 0.0697], ["N", 0.1667, 0.8333, 0.0697], ["N", 0.0, 0.0, 0.0697], ["N", 0.1667, 0.3333, 0.0697], ["N", 0.3333, 0.6667, 0.0697], ["N", 0.3333, 0.1667, 0.0697], ["N", 0.5, 0.5, 0.0697], ["N", 0.6667, 0.8333, 0.0697], ["N", 0.5, 0.0, 0.0697], ["N", 0.6667, 0.3333, 0.0697], ["N", 0.8333, 0.6667, 0.0697], ["N", 0.8333, 0.1667, 0.0697], ["Ga", 0.0, 0.5, 0.1118], ["Ga", 0.1667, 0.8333, 0.1118], ["Ga", 0.0, 0.0, 0.1118], ["Ga", 0.1667, 0.3333, 0.1118], ["Ga", 0.3333, 0.6667, 0.1118], ["Ga", 0.3333, 0.1667, 0.1118], ["Ga", 0.5, 0.5, 0.1118], ["Ga", 0.6667, 0.8333, 0.1118], ["Ga", 0.5, 0.0, 0.1118], ["Ga", 0.6667, 0.3333, 0.1118], ["Ga", 0.8333, 0.6667, 0.1118], ["Ga", 0.8333, 0.1667, 0.1118], ["N", 0.1667, 0.6667, 0.1256], ["N", 0.3333, 1.0, 0.1256], ["N", 0.1667, 0.1667, 0.1256], ["N", 0.3333, 0.5, 0.1256], ["N", 0.5, 0.8333, 0.1256], ["N", 0.5, 0.3333, 0.1256], ["N", 0.6667, 0.6667, 0.1256], ["N", 0.8333, 1.0, 0.1256], ["N", 0.6667, 0.1667, 0.1256], ["N", 0.8333, 0.5, 0.1256], ["N", 0.0, 0.8333, 0.1256], ["N", 1.0, 0.3333, 0.1256], ["Ga", 0.1667, 0.6667, 0.1677], ["Ga", 0.3333, 1.0, 0.1677], ["Ga", 0.1667, 0.1667, 0.1677], ["Ga", 0.3333, 0.5, 0.1677], ["Ga", 0.5, 0.8333, 0.1677], ["Ga", 0.5, 0.3333, 0.1677], ["Ga", 0.6667, 0.6667, 0.1677], ["Ga", 0.8333, 1.0, 0.1677], ["Ga", 0.6667, 0.1667, 0.1677], ["Ga", 0.8333, 0.5, 0.1677], ["Ga", 0.0, 0.8333, 0.1677], ["Ga", 1.0, 0.3333, 0.1677], ["N", 0.0, 0.5, 0.1815], ["N", 0.1667, 0.8333, 0.1815], ["N", 0.0, 0.0, 0.1815], ["N", 0.1667, 0.3333, 0.1815], ["N", 0.3333, 0.6667, 0.1815], ["N", 0.3333, 0.1667, 0.1815], ["N", 0.5, 0.5, 0.1815], ["N", 0.6667, 0.8333, 0.1815], ["N", 0.5, 0.0, 0.1815], ["N", 0.6667, 0.3333, 0.1815], ["N", 0.8333, 0.6667, 0.1815], ["N", 0.8333, 0.1667, 0.1815], ["Ga", 0.0, 0.5, 0.2236], ["Ga", 0.1667, 0.8333, 0.2236], ["Ga", 0.0, 0.0, 0.2236], ["Ga", 0.1667, 0.3333, 0.2236], ["Ga", 0.3333, 0.6667, 0.2236], ["Ga", 0.3333, 0.1667, 0.2236], ["Ga", 0.5, 0.5, 0.2236], ["Ga", 0.6667, 0.8333, 0.2236], ["Ga", 0.5, 0.0, 0.2236], ["Ga", 0.6667, 0.3333, 0.2236], ["Ga", 0.8333, 0.6667, 0.2236], ["Ga", 0.8333, 0.1667, 0.2236], ["N", 0.1667, 0.6667, 0.2374], ["N", 0.3333, 1.0, 0.2374], ["N", 0.1667, 0.1667, 0.2374], ["N", 0.3333, 0.5, 0.2374], ["N", 0.5, 0.8333, 0.2374], ["N", 0.5, 0.3333, 0.2374], ["N", 0.6667, 0.6667, 0.2374], ["N", 0.8333, 1.0, 0.2374], ["N", 0.6667, 0.1667, 0.2374], ["N", 0.8333, 0.5, 0.2374], ["N", 0.0, 0.8333, 0.2374], ["N", 1.0, 0.3333, 0.2374], ["H", 0.3333, 1.0, 0.2593], ["H", 0.1667, 0.1667, 0.2593], ["H", 0.3333, 0.5, 0.2593], ["H", 0.5, 0.8333, 0.2593], ["H", 0.6667, 0.6667, 0.2593], ["H", 0.6667, 0.1667, 0.2593], ["H", 0.8333, 0.5, 0.2593], ["H", 0.0, 0.8333, 0.2593], ["H", 1.0, 0.3333, 0.2593], ["Si", 0.0578, 0.6862, 0.6548], ["O", 0.3497, 0.318, 0.6927], ["Si", 0.0903, 0.6618, 0.9386], ["O", 0.1924, 0.0725, 0.7815], ["Si", 0.6095, 0.995, 0.7087], ["O", 0.8826, 0.1931, 0.7764], ["N", 0.7495, 0.9925, 0.8215], ["O", 0.3552, 0.2972, 0.8127], ["N", 0.4399, 0.9132, 0.912], ["O", 0.7168, 0.3521, 0.8931], ["O", 0.338, 0.1764, 0.9609], ["O", 0.8996, 0.8927, 0.6385], ["La", 0.9634, 0.5347, 0.8828], ["O", 0.8784, 0.5594, 0.8289], ["O", 0.7336, 0.016, 0.7317], ["Si", 0.9288, 0.9477, 0.8655], ["Si", 0.3998, 0.4294, 0.7217], ["La", 0.6691, 0.159, 0.9245], ["N", 0.3224, 0.5279, 0.7229], ["Si", 0.8367, 0.9441, 0.9437], ["N", 0.4467, 0.9624, 0.6448], ["O", 0.6289, 0.6996, 0.8132], ["O", 0.4163, 0.8026, 0.8546], ["O", 0.5364, 0.3717, 0.8567], ["O", 0.9855, 0.0188, 0.73], ["La", 0.3067, 0.4815, 0.9241], ["O", 0.6829, 0.6865, 0.6719], ["Si", 0.9298, 0.8508, 0.7397], ["O", 0.4885, 0.8226, 0.7643], ["O", 0.978, 0.9799, 0.9612], ["O", 0.0808, 0.79, 0.7982], ["N", 0.935, 0.1154, 0.8676], ["Si", 0.1699, 0.9165, 0.7751], ["Si", 0.8477, 0.2219, 0.6746], ["O", 0.6164, 0.3089, 0.9606], ["O", 0.0639, 0.4863, 0.8395], ["Si", 0.4732, 0.1009, 0.7916], ["N", 0.0889, 0.8553, 0.742], ["O", 0.848, 0.2471, 0.9642], ["N", 0.4653, 0.3033, 0.913], ["Si", 0.7899, 0.4545, 0.6607], ["N", 0.574, 0.5216, 0.7258], ["O", 0.6423, 0.8603, 0.6409], ["N", 0.2498, 0.9753, 0.6912], ["Si", 0.9905, 0.1963, 0.901], ["N", 0.8095, 0.2461, 0.8305], ["N", 0.3393, 0.9424, 0.7781], ["Si", 0.8785, 0.0633, 0.7147], ["N", 0.3129, 0.3417, 0.7548], ["O", 0.1744, 0.6194, 0.9163], ["N", 0.8393, 0.9659, 0.6853], ["Si", 0.5026, 0.8641, 0.8838], ["N", 0.1445, 0.3715, 0.9599], ["La", 0.5876, 0.6901, 0.766], ["O", 0.771, 0.6086, 0.9621], ["O", 0.212, 0.8072, 0.9565], ["Si", 0.1753, 0.8343, 0.7128], ["O", 0.8572, 0.1667, 0.6431], ["Si", 0.6762, 0.7315, 0.8948], ["Si", 0.407, 0.2387, 0.8404], ["Si", 0.3223, 0.2359, 0.7801], ["O", 0.0111, 0.518, 0.9607], ["O", 0.65, 0.0266, 0.8758], ["O", 0.2727, 0.7831, 0.7296], ["O", 0.8319, 0.8142, 0.7668], ["Si", 0.7858, 0.0984, 0.8522], ["O", 0.524, 0.7296, 0.8973], ["Si", 0.4792, 0.3167, 0.9487], ["O", 0.7074, 0.9249, 0.9639], ["O", 0.9445, 0.448, 0.7881], ["N", 0.8906, 0.6183, 0.6441], ["N", 0.3251, 0.1478, 0.6452], ["Si", 0.3548, 0.3131, 0.6569], ["O", 0.2883, 0.1406, 0.8619], ["Si", 0.7488, 0.8319, 0.8289], ["O", 0.4672, 0.4531, 0.9604], ["Si", 0.4041, 0.8859, 0.7502], ["O", 0.6212, 0.1106, 0.7858], ["O", 0.6884, 0.1437, 0.6894], ["O", 0.8682, 0.0748, 0.9227], ["Si", 0.93, 0.3449, 0.7619], ["O", 0.8254, 0.3465, 0.7389], ["O", 0.2039, 0.3078, 0.6472], ["La", 0.2591, 0.6976, 0.8202], ["O", 0.4838, 0.9935, 0.9635], ["La", 0.6176, 0.296, 0.7246], ["O", 0.3733, 0.6841, 0.6447], ["O", 0.8907, 0.3876, 0.6718], ["La", 0.0789, 0.0696, 0.6755], ["N", 0.5211, 0.8459, 0.6923], ["O", 0.506, 0.0259, 0.73], ["O", 0.0233, 0.9425, 0.8899], ["Si", 0.9172, 0.4279, 0.8223], ["O", 0.1635, 0.8474, 0.641], ["N", 0.9673, 0.6783, 0.9221], ["Si", 0.3876, 0.8506, 0.9453], ["O", 0.0839, 0.404, 0.7479], ["O", 0.2941, 0.5546, 0.7845], ["La", 0.1452, 0.4841, 0.6913], ["Si", 0.486, 0.8363, 0.6581], ["O", 0.0996, 0.7519, 0.8518], ["O", 0.6783, 0.3347, 0.6399], ["Si", 0.3199, 0.9952, 0.6582], ["Si", 0.9956, 0.3585, 0.9477], ["O", 0.8467, 0.7375, 0.7142], ["Si", 0.2487, 0.4613, 0.7562], ["N", 0.781, 0.7991, 0.9242], ["N", 0.9647, 0.3327, 0.9114], ["N", 0.7466, 0.8361, 0.8663], ["Si", 0.8095, 0.6619, 0.9291], ["N", 0.9233, 0.8591, 0.8322], ["O", 0.3816, 0.7101, 0.9594], ["N", 0.6843, 0.5769, 0.8996], ["O", 0.4622, 0.2197, 0.771], ["N", 0.9706, 0.2258, 0.6984], ["Si", 0.7032, 0.606, 0.7001], ["Si", 0.7629, 0.1276, 0.8012], ["Si", 0.9874, 0.7451, 0.8288], ["O", 0.4807, 0.4468, 0.6427], ["O", 0.088, 0.6954, 0.69], ["O", 0.0987, 0.5724, 0.6422], ["N", 0.7204, 0.4708, 0.6905], ["Si", 0.7632, 0.8474, 0.6611], ["La", 0.2361, 0.0735, 0.9076], ["O", 0.1526, 0.2412, 0.9065], ["Si", 0.5985, 0.4002, 0.89], ["O", 0.4607, 0.139, 0.8242]]}, "definitions": "The barrier for holes is the channel's valence edge less the insulator's, and that for electrons is the insulator's conduction edge less the channel's. By our own rule, the glass's valence edge passes over one filled level for every 20 anions, which in oxides usually puts it 0.2 to 0.7 eV under the highest, and with nitrogen can put it further. Its conduction edge passes over up to as many empty levels that are spread over fewer than ten atoms.", "run_times": ["r²SCAN and HSE06 on the channel's crystal (4 atoms): 11 s on 16 vCPUs (Intel Xeon).", "melt, quench and vibrations of the glass with PET-MAD, 6 runs (114 atoms): 2,198 to 2,307 s each on 4 vCPUs (AMD EPYC).", "r²SCAN relaxation of the glass in the DFT code, 6 runs (114 atoms): 199 to 964 s each on 16 vCPUs (AMD EPYC, Intel Xeon).", "levels of the glass in the DFT code, once with HSE06 and twice with dielectric-dependent PBE0, 6 runs (114 atoms): 216 to 518 s each on 16 vCPUs (AMD EPYC, Intel Xeon).", "melt and quench of the insulator on the channel with PET-MAD, 10 runs (295 atoms): 745 to 1,909 s each on 16 vCPUs (AMD EPYC, Intel Xeon).", "r²SCAN relaxation of the stack in the DFT code, 10 runs (385 atoms): 384 to 1,201 s each on 16 vCPUs (AMD EPYC, Intel Xeon)."]}